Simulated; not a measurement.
{"formula": "InAlSb2", "space_group": "R3m", "property": "surface energy and band edges", "of": {"face": "(0 1 -1 2)", "terminations": ["InAl, with 2 Sb at 0.91 Å beneath it as cut", "2 Sb, with InAl at 0.91 Å beneath it as cut"]}, "method": {"name": "r²SCAN+rVV10 on a slab", "program": "dft"}, "notes": ["The cut breaks 2.9 Al–Sb (2.71 Å) and 2.9 In–Sb (2.78 Å) bonds per nm², for the two new faces together.", "The slab's two sides differ, so its energy and stress are their means, and any pair of numbers is in the order of the terminations.", "The slab is bare and stoichiometric. A learned potential (PET-OMat) chose its cut.", "The values leave out spin–orbit coupling.", "The remaining notes are on the crystal's structure and ground state.", "Without spin–orbit coupling, a narrow gap in r²SCAN+rVV10 of a compound of Sb, Te, Hg or Tl can be too wide as well as too narrow.", "With spin–orbit coupling a gap in r²SCAN+rVV10 is usually too narrow, so it needn't be nearer the real one than the gap without."], "caution": "Some of these results are doubtful; see the notes after them.", "values": {"mean_surface_energy_J_per_m2": null, "ionisation_energy_eV": null, "electron_affinity_eV": null}, "structure": {"cell": {"a": 4.48, "c": 21.959}, "sites": [["In", "3a", 0, 0, 0], ["Al", "3a", 0, 0, 0.4989], ["Sb", "3a", 0, 0, 0.1285], ["Sb", "3a", 0, 0, 0.6199]], "relaxed_in": "r²SCAN+rVV10", "starting_structure": "a calculated one from the Alexandria database", "slab": {"atoms": 48, "thickness_A": 21.9, "surface_cell": {"a": 8.96, "b": 8.96, "gamma": 60.0}}}, "ground_state": {"method": "r²SCAN+rVV10", "program": "dft", "energy_above_hull_meV_per_atom": 15, "magnetic_order": "none"}, "notes_on_the_results": {"notes": ["As cut, the slab has an electric field inside, from a polar cut or from charge that passes between its sides, and it wasn't relaxed. Another termination of this face needn't have one. Such a field tilts a slab's levels, and makes its energy depend on its thickness. So its figures are unreliable, and none is given as a value.", "The remaining notes are on the crystal's structure and ground state.", "The crystal lies 15 meV per atom above another structure of this formula, one from Alexandria in space group I-42d."], "on_the_method": {"known_error": "None applies, since it gives no value."}}, "run_times": {"this_property": ["The learned potential PET-OMat, first guess at the structure, which DFT may not use (4 atoms): 5 s on 4 vCPUs (AMD EPYC).", "The learned potential PET-OMat, screening and relaxations of candidate slabs, 5 runs (at most 128 atoms): from 26 s (1 face) to 2.4 min (12 faces) on 16 vCPUs, summing to 5.2 min.", "r²SCAN+rVV10 relaxation in a fixed cell, 4 runs (cell with vacuum): from 35 s (28 atoms, 9 k-points, 4 steps) to 59 s (40 atoms, 10 k-points, 6 steps) on 16 vCPUs (AMD EPYC), summing to 3.0 min.", "r²SCAN+rVV10 single point, 20 runs: from 18 s (28 atoms, 8 k-points, cell with vacuum) to 3.5 min (48 atoms, 49 k-points, cell with vacuum) on 16 vCPUs (AMD EPYC), summing to 19 min.", "r²SCAN+rVV10 single point, 7 runs: from 13 s (4 atoms, 256 k-points) to 75 s (4 atoms, 1,547 k-points) on 4 vCPUs (AMD EPYC), summing to 3.3 min.", "r²SCAN+rVV10 single point with band energies, 2 runs (40 atoms, cell with vacuum): 82 s (16 k-points, bands at 20 k-points) and 83 s (21 k-points, bands at 21 k-points) on 16 vCPUs (AMD EPYC).", "r²SCAN+rVV10 single point with band energies, 2 runs (4 atoms, bands at 1 k-point): 7 s (108 k-points) and 9 s (196 k-points) on 4 vCPUs (AMD EPYC).", "HSE06 single point (4 atoms, 108 k-points): 9 s on 16 vCPUs (AMD EPYC).", "HSE06 single point, 2 runs (28 atoms, cell with vacuum): 11 min (9 k-points) and 14 min (8 k-points) on 16 vCPUs (AMD EPYC).", "Together these used 15 vCPU-hours.", "These runs were for 7 cuts of its faces together."]}}